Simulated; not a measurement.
{"formula": "Y2MnAuC", "space_group": "P4/mmm", "property": "Bader charges", "method": {"name": "r²SCAN, with Bader's analysis of the density", "program": "our DFT code", "known_error": "In our tests on over 100 crystals, our DFT code's and VASP's mean charges of an element differed by 0.01 e in the median, and by about 0.3 e at most, in perchlorates, where our DFT code's match a calculation with all the electrons."}, "notes": ["A Bader charge is not an oxidation state: in a salt it's usually smaller, and in an alloy it also counts how the atoms share the space.", "Our own script averages the atoms' charges, and gives any maximum of the density on a bond between two like atoms of a non-metal or metalloid to those atoms.", "Electrons between the atoms, as in an electride, count as an atom's unless the density has a maximum there.", "The values leave out spin–orbit coupling.", "The remaining notes are on the crystal's structure and ground state.", "r²SCAN can give a metal moments that are too large, or that the real one lacks, and can choose the wrong order."], "structure": {"cell": {"a": 4.942, "c": 3.911}, "sites": [["Y", "2e", 0, 0.5, 0.5], ["Mn", "1a", 0, 0, 0], ["Au", "1c", 0.5, 0.5, 0], ["C", "1b", 0, 0, 0.5]], "relaxed_in": "r²SCAN", "starting_structure": "a calculated one from the Alexandria database"}, "values": {"mean_charges_e": {"Y": 1.76, "Mn": 0.44, "Au": -1.91, "C": -2.04}, "mean_basin_volumes_Å3": {"Y": 15.1, "Mn": 16.1, "Au": 33.8, "C": 15.4}}, "ground_state": {"method": "r²SCAN", "program": "our DFT code", "energy_above_hull_meV_per_atom": 0, "magnetic_order": "antiferromagnetic"}, "run_times": {"this_property": ["Our DFT code, r²SCAN single point with Bader charges (10 atoms, 490 k-points, spin-polarised): 20 s on 16 vCPUs (AMD EPYC)."]}}